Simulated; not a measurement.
{"formula": "La6Ni2Cu", "space_group": "Immm", "property": "electric field gradients and quadrupole couplings", "method": {"name": "r²SCAN", "program": "our DFT code", "known_error": "In our tests on 74 crystals, 83 quadrupole couplings of various elements lay typically 10% from the measured ones, and within 25% four times in five, though small ones can be far off."}, "notes": ["The gradients are for atoms at rest. Vzz is the tensor's principal value of largest size. A coupling is the size of eQVzz/h, for the isotope's tabulated quadrupole moment Q (Stone, IAEA, INDC(NDS)-0833, 2021). A site's number counts its element's sites in the structure's order."], "caution": "Some of these results are doubtful; see the notes after them.", "structure": {"cell": {"a": 9.362, "b": 10.254, "c": 10.492}, "sites": [["La", "8l", 0, 0.2993, 0.2071], ["La", "8m", 0.2066, 0, 0.1667], ["La", "8n", 0.3021, 0.3283, 0], ["Ni", "4g", 0, 0.1358, 0], ["Ni", "4i", 0, 0, 0.3637], ["Cu", "2b", 0, 0.5, 0.5], ["Cu", "2d", 0.5, 0, 0.5]], "relaxed_in": "r²SCAN", "starting_structure": "a calculated one from the Alexandria database"}, "values": {"sites": {"La1": {"Vzz_1e21_V_per_m2": -9.17, "asymmetry": 0.83, "isotope": "139La", "quadrupole_coupling_size_MHz": 45.7, "highest_NQR_line_MHz": 9.07}, "La2": {"Vzz_1e21_V_per_m2": -2.49, "asymmetry": 0.29, "isotope": "139La", "quadrupole_coupling_size_MHz": 12.4, "highest_NQR_line_MHz": 2.64}, "La3": {"Vzz_1e21_V_per_m2": -6.26, "asymmetry": 0.21, "isotope": "139La", "quadrupole_coupling_size_MHz": 31.2, "highest_NQR_line_MHz": 6.65}, "Ni1": {"Vzz_1e21_V_per_m2": 6.83, "asymmetry": 0.71, "isotope": "61Ni", "quadrupole_coupling_size_MHz": 26.7, "highest_NQR_line_MHz": 14.5}, "Ni2": {"Vzz_1e21_V_per_m2": -4.81, "asymmetry": 0.83, "isotope": "61Ni", "quadrupole_coupling_size_MHz": 18.8, "highest_NQR_line_MHz": 10.4}, "Cu1": {"Vzz_1e21_V_per_m2": 3.38, "asymmetry": 1.0, "isotope": "63Cu", "quadrupole_coupling_size_MHz": 18.0, "highest_NQR_line_MHz": 10.4}, "Cu2": {"Vzz_1e21_V_per_m2": -5.7, "asymmetry": 0.38, "Vzz_axis": "along a", "isotope": "63Cu", "quadrupole_coupling_size_MHz": 30.3, "highest_NQR_line_MHz": 15.5}}}, "ground_state": {"method": "r²SCAN", "program": "our DFT code", "energy_above_hull_meV_per_atom": 29, "magnetic_order": "none"}, "notes_on_the_results": {"notes": ["By Löwdin's projections, Cu1's d orbitals hold 9.73 electrons, and dxy + dx²−y² − (dxz + dyz)/2 − dz² is +0.01, with z along the axis of Vzz; Cu2's d orbitals hold 9.68 electrons, and dxy + dx²−y² − (dxz + dyz)/2 − dz² is −0.02, with z along the axis of Vzz. These counts move charge from anions to cations, so they compare only between sites with like neighbours, and to about 0.03 electron. A positive imbalance makes Vzz more positive, but uneven p orbitals, which aren't counted, often outweigh it.", "The gradient at Ni1 and Ni2 is less sure than the known error says. In our repeats of gradients over 0.3 × 10²¹ V/m² that passed our other checks, our DFT code's and VASP's sizes differed by over a quarter at 17 of 48 sites of Ni and 12 of 44 of Ir, against 4% of all others.", "At La1, La2, La3, Ni1 and Ni2, a coarser mesh of k-points may change the gradient by up to a quarter, or by 0.04 × 10²¹ V/m² where it is small.", "Where the asymmetry is near 1, Vzz's sign and axis say little."]}, "run_times": {"this_property": ["Our DFT code, r²SCAN single point with electric field gradients, 2 runs (18 atoms): 48 s (192 k-points) and 77 s (384 k-points) on 16 vCPUs (Intel Xeon).", "Our DFT code, r²SCAN single point (18 atoms, 192 k-points): 48 s on 16 vCPUs (Intel Xeon).", "Together these used 46 vCPU-minutes."]}}